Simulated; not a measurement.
{"material": "amorphous HfSiO₄", "defect": "N in place of O", "method": "These results are calculated by density functional theory, in the hybrid HSE06 unless a key names another functional. The film is modelled by 6 periodic cells, with no surface, which were chosen from 8 for a low energy, a wide gap and few dangling bonds. First the learned potential PET-MAD-S 1.6 quenched them from the melt at about 70 K/ps, with springs to keep hot anions from pairing. r²SCAN then aged each by keeping whichever of over 100 local disturbances lowered it, and r²SCAN+rVV10 relaxed it to zero stress. Plain r²SCAN then relaxed its atoms once more. Each site is a random O atom of a cell. The film only relaxes about the defect, and isn't melted or annealed with it, so an impurity that was there during growth may be bonded otherwise. Our plane-wave PAW DFT code relaxed each charge at fixed volume and spin, first in r²SCAN (500 eV) from distorted starts and from the neighbouring charges' structures, and then in HSE06 (450 eV) from the best of those, at Γ. Spin–orbit coupling and zero-point motion are left out. Charged cells have Kumagai and Oba's correction, and vertical levels that of Gake et al., both in our own code, with the film's dielectric constants from perturbation theory in r²SCAN, at Γ in one to three of its cells.", "known_error": "In our tests, mostly on vacancies, H and main-group guests in oxides and nitrides, a site's thermodynamic level in HSE06 moved by 0.05 eV in VASP at the same structures (root mean square), by 0.2 in a cell four times as large, and by 0.2 with 60% more starts, which moved a mean of six sites by 0.1. Most hardly moved, and a few by 1 eV or more. Those starts moved HSE06's vertical levels by 0.4 eV, and formation energies in both HSE06 and r²SCAN by 0.2, apart from two sites in Si₃N₄. Where we compared them, HSE06's gaps of such cells lay from about 1.5 eV under measured ones (SiO₂ and AlN) to about 1 over (Nb₂O₅), so whether a level near an edge is in a real film's gap isn't settled.", "check_against_measurements": "In HSE06, eleven vertical levels in amorphous oxides were 0.9 eV from measured absorption, photoemission and detrapping energies (root mean square), which misses our bar of 0.6, though an absorption also has the attraction that these leave out. The error in a change was 1.2 eV, against 2.1 for predicting none. HSE06's thermodynamic levels in two silicate glasses failed against redox potentials in melts: under 80% of pairs were in order, and changes were worse than predicting none. A melt compensates each charge and these cells don't, and the errors follow the defect's charge, by about 1 eV for each unit.", "definitions": "A level is the Fermi level at which two relaxed charges are equal in energy, whatever barrier lies between them. A vertical level keeps the atoms of its first charge, and has no attraction between electron and hole. Each method's edges are its own highest filled and lowest empty levels of the same cell with nothing added. They can be tail states, and they and the film's own traps can lie on the miscoordinated atoms that a fast quench leaves. U is the level at which a charge gains an electron less that at which it loses one. It is given only at sites where every carrier is on or beside the defect, so its mean needn't be the difference of the mean levels. A carrier counts as spread if under about half of it lies in a sphere of 15 atoms' volume. So small a cell can't hold a shallow, hydrogen-like state. A state with no unpaired electron is spin-restricted. Each method has its own state of each charge, which is the lowest that it found, except that one with a spread carrier has to be 0.7 eV lower to count, and one with a carrier trapped elsewhere 0.5 eV. Charges that weren't tried can be lower, as the film itself can trap further carriers. A bond is any contact within 0.45 Å of the covalent radii's sum that no third atom bridges at over 80°. Formation energies have the Fermi level at the method's own valence edge, and exchange atoms with N₂ molecules and O₂ molecules. They leave out what the glass itself gained, where undoing the defect shows a gain. An atom's spin or share is that in its Voronoi cell.", "charges_tried": ["+1", "0", "−1"], "site": "4 of 6", "place_angstrom": [0.48, 3.04, 1.47], "bonds_of_the_O_that_was_there_in_r2scan": "Si at 1.60, Hf at 1.93 Å", "the_host_cells_atoms_by_number_of_bonds_in_r2scan": {"Hf": {"5": 4, "6": 9, "7": 5}, "O": {"2": 37, "3": 33, "4": 2}, "Si": {"4": 18}}, "structure_before_relaxing_made_from_the_r2scan_host": {"lattice_angstrom": [[11.671, 0.136, -0.065], [0.136, 11.793, 0.113], [-0.066, 0.114, 11.023]], "positions_angstrom": {"Hf1": [11.41, 11.2, 8.56], "Hf2": [4.65, 9.94, 5.41], "Hf3": [6.62, 8.73, 2.95], "Hf4": [5.67, 0.86, 3.98], "Hf5": [9.27, 8.8, 1.05], "Hf6": [10.23, 3.2, 1.16], "Hf7": [3.83, 8.27, 1.97], "Hf8": [5.29, 6.45, 5.55], "Hf9": [5.61, 5.52, 9.22], "Hf10": [6.31, 8.98, 8.08], "Hf11": [10.28, 2.3, 8.36], "Hf12": [6.39, 11.01, 0.47], "Hf13": [8.24, 10.66, 5.15], "Hf14": [5.71, 2.35, 0.66], "Hf15": [7.97, 11.83, 8.65], "Hf16": [9.15, 7.39, 5.7], "Hf17": [7.79, 4.68, 6.71], "Hf18": [9.25, 2.15, 4.93], "O19": [7.54, 10.64, 6.95], "O20": [0.67, 1.09, 8.43], "O21": [11.48, 3.58, 7.49], "O22": [1.17, 6.86, 9.68], "O23": [1.81, 2.32, 6.34], "O24": [0.93, 4.69, 5.54], "O25": [10.71, 7.82, 8.32], "O26": [3.38, 10.98, 4.02], "O27": [9.76, 3.53, 10.1], "O28": [8.96, 8.13, 10.3], "O29": [9.8, 1.26, 1.34], "O30": [9.29, 5.88, 3.7], "O31": [0.27, 10.84, 6.74], "O32": [4.72, 10.29, 7.57], "O33": [9.98, 5.2, 1.3], "O34": [6.14, 0.87, 2.03], "O35": [3.28, 0.73, 7.89], "O36": [2.2, 9.01, 2.75], "O37": [5.1, 0.8, 10.74], "O38": [0.75, 9.47, 9.25], "O39": [7.55, 3.04, 0.27], "O40": [1.28, 7.79, 7.23], "O41": [2.63, 3.85, 2.88], "O42": [7.49, 4.55, 8.91], "O43": [5.82, 8.44, 6.19], "O44": [7.77, 3.82, 4.8], "O45": [8.24, 8.19, 7.69], "O46": [6.71, 10.28, 9.63], "O47": [8.19, 11.91, 10.83], "O48": [2.85, 3.02, 0.34], "O49": [10.01, 11.86, 4.85], "O50": [3.21, 7.4, 0.32], "O51": [4.95, 3.49, 9.88], "O52": [6.02, 0.78, 8.04], "O53": [11.15, 2.63, 5.03], "O54": [9.58, 10.19, 8.83], "O55": [1.72, 5.28, 0.78], "O56": [2.62, 9.2, 5.48], "O57": [9.0, 2.96, 6.75], "O58": [11.02, 7.04, 5.2], "O59": [4.76, 8.36, 3.94], "O60": [8.16, 2.05, 8.95], "O61": [5.77, 5.23, 7.15], "O62": [3.35, 5.34, 9.81], "O63": [4.64, 2.51, 4.15], "O64": [10.49, 0.72, 9.95], "O65": [5.55, 7.44, 8.97], "O66": [5.17, 9.63, 1.46], "O67": [9.67, 0.57, 7.51], "O68": [6.45, 5.68, 0.0], "O69": [5.45, 6.95, 2.13], "O70": [7.2, 4.95, 2.42], "O71": [1.85, 6.92, 4.72], "O72": [10.32, 10.45, 0.78], "O73": [4.59, 5.15, 4.21], "O74": [0.56, 10.4, 4.23], "O75": [7.75, 9.99, 1.79], "O76": [9.26, 3.27, 3.03], "O77": [0.17, 5.55, 3.18], "O78": [9.28, 5.81, 6.89], "O79": [6.27, 10.54, 4.17], "O80": [7.31, 6.32, 5.37], "O81": [7.77, 7.42, 1.72], "O82": [2.49, 3.04, 8.75], "O83": [10.49, 7.73, 2.14], "O84": [10.0, 9.55, 5.61], "O85": [8.04, 8.71, 4.37], "O86": [7.51, 0.94, 4.7], "O87": [4.97, 3.69, 1.9], "O88": [4.8, 0.22, 5.76], "O89": [3.67, 6.99, 6.59], "Si90": [9.37, 8.56, 8.81], "Si91": [6.72, 6.18, 1.47], "Si92": [3.33, 3.66, 9.94], "Si93": [0.61, 7.98, 8.66], "Si94": [10.43, 6.18, 2.49], "Si95": [9.82, 11.92, 0.34], "Si96": [11.12, 10.73, 5.34], "Si97": [4.7, 0.16, 7.4], "Si98": [4.22, 3.85, 3.33], "Si99": [2.11, 9.98, 4.02], "Si100": [0.49, 3.26, 6.1], "Si101": [2.05, 1.76, 7.84], "Si102": [0.53, 5.99, 4.7], "Si103": [2.3, 6.34, 10.68], "Si104": [8.12, 3.38, 9.85], "Si105": [1.89, 3.8, 1.45], "Si106": [8.33, 4.56, 3.47], "Si107": [2.34, 7.66, 6.06], "N108": [0.48, 3.04, 1.47]}}, "gap_in_hse06_ev": 5.93, "gap_in_r2scan_ev": 4.77, "levels": [{"charges": "+1/0", "above_valence_edge_in_hse06_ev": 1.61, "below_conduction_edge_in_hse06_ev": 4.32, "above_valence_edge_in_r2scan_ev": 0.62}, {"charges": "0/−1", "above_valence_edge_in_hse06_ev": 2.42, "below_conduction_edge_in_hse06_ev": 3.51, "above_valence_edge_in_r2scan_ev": 1.64}], "vertical_levels": [{"from_charge": "0", "to_charge": "+1", "above_valence_edge_in_hse06_ev": -0.27, "below_conduction_edge_in_hse06_ev": 6.21, "notes_on_hse06": ["Here it lies within the valence band."]}, {"from_charge": "0", "to_charge": "−1", "above_valence_edge_in_hse06_ev": 3.94, "below_conduction_edge_in_hse06_ev": 1.99}, {"from_charge": "−1", "to_charge": "0", "above_valence_edge_in_hse06_ev": 1.1, "below_conduction_edge_in_hse06_ev": 4.84}], "u_by_charge_in_hse06_ev": {"0": 0.81}, "states_in_hse06": [{"charge": "+1", "unpaired_electrons": 0, "carriers": "on or beside the defect", "lowest_of_the_charges_tried_at_fermi_levels": "below 1.61 eV", "formation_energy_in_hse06_ev": 3.87, "formation_energy_in_r2scan_ev": 4.76, "correction_included_in_hse06_ev": 0.15, "bonds_of_the_added_N": "O at 1.50, Si at 1.75, Hf at 2.02 Å", "new_bonds_between_anions": ["O33–N108 at 1.50 Å"], "other_minima": [{"uncorrected_energy_over_this_in_hse06_ev": 0.34, "unpaired_electrons": 2}], "unpaired_electrons_tried_in_either_method": [0, 2], "starts": {"HSE06": 2, "r²SCAN": 16}, "largest_force_ev_per_angstrom": 0.009, "relaxed_positions_of_atoms_that_moved_over_0.15_angstrom": {"Hf5": [9.29, 8.65, 1.03], "Hf6": [9.96, 2.86, 1.06], "Hf16": [9.06, 7.48, 5.83], "O24": [0.94, 4.79, 5.71], "O29": [10.02, 0.97, 1.4], "O30": [9.42, 5.61, 3.3], "O33": [10.85, 4.86, 1.16], "O40": [1.36, 7.83, 7.36], "O48": [2.55, 3.15, 0.33], "O50": [3.29, 7.58, 0.19], "O51": [4.84, 3.51, 10.0], "O53": [11.11, 2.79, 5.0], "O55": [1.91, 5.55, 0.99], "O58": [10.82, 6.95, 5.14], "O71": [1.71, 7.07, 4.84], "O72": [10.39, 10.25, 0.67], "O76": [9.07, 3.07, 2.87], "O77": [0.38, 5.55, 3.29], "O78": [9.19, 5.86, 6.99], "O83": [10.61, 7.44, 1.82], "Si94": [10.73, 5.98, 2.41], "Si95": [9.91, 11.72, 0.3], "Si105": [1.79, 4.02, 1.51], "Si106": [8.3, 4.46, 3.35], "N108": [0.11, 3.56, 1.45]}}, {"charge": "0", "unpaired_electrons": 1, "carriers": "on or beside the defect", "lowest_of_the_charges_tried_at_fermi_levels": "above 1.61 eV and below 2.42 eV", "formation_energy_in_hse06_ev": 5.49, "formation_energy_in_r2scan_ev": 5.38, "bonds_of_the_added_N": "Si at 1.69, Hf at 2.00 Å", "atoms_with_most_spin": [{"atom": "N108", "spin": 0.89}], "unpaired_electrons_tried_in_either_method": [1], "starts": {"HSE06": 1, "r²SCAN": 13}, "largest_force_ev_per_angstrom": 0.026}, {"charge": "−1", "unpaired_electrons": 0, "lowest_of_the_charges_tried_at_fermi_levels": "above 2.42 eV", "formation_energy_in_hse06_ev": 7.91, "formation_energy_in_r2scan_ev": 7.02, "correction_included_in_hse06_ev": 0.2, "bonds_of_the_added_N": "Si at 1.62, Hf at 1.89 Å", "unpaired_electrons_tried_in_either_method": [0], "starts": {"HSE06": 1, "r²SCAN": 8}, "largest_force_ev_per_angstrom": 0.019, "relaxed_positions_of_atoms_that_moved_over_0.15_angstrom": {"Hf14": [5.49, 2.36, 0.62], "O39": [7.33, 2.97, 0.19], "O48": [3.16, 3.03, 0.38], "O51": [4.96, 3.51, 9.73], "O55": [1.85, 5.19, 0.78], "O87": [5.12, 3.67, 2.03], "N108": [0.57, 2.84, 1.36]}}]}